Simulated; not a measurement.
{"formula": "Ca4Pd2AgAu", "space_group": "R-3m", "property": "optical response and colour of a metal", "method": {"name": "r²SCAN", "program": "dft", "known_error": "In our tests on 21 metals, its reflectance near 633 nm missed the measured one by 4 percentage points in the median, but by 19 to 28 in copper, TiN and AuAl₂, and in an earlier test by 38 in VN."}, "notes": ["The spectrum is that of independent particles, without local fields or spin–orbit coupling. The free electrons' damping isn't calculated, but taken as 0.1 eV. The transitions between bands are smeared by 0.1 eV, and their lifetimes, which would smooth peaks and dips, are left out.", "A reflectance is a flat surface's at normal incidence, and the colour is that of its mirror reflection in daylight. They and ε are means over polarisations. The film is free-standing and has that mean ε, and the sunlight is AM1.5G. The sphere is far smaller than the wavelength, and a value for a range is a mean over photon energy. The dip is the lowest clear local minimum from 390 to 750 nm, and its place is only rough.", "The lowest plasmon is taken as the first energy at which ε₁ rises through zero with an ε₂ under 2, or under 5 if that zero is sharp. The strongest peak of energy loss can lie far higher. Over 8 eV ε₁ often grazes zero, so the plasmon can be many eV wide, and another zero could have counted. Its energy hasn't been tested against measurement."], "values": {"unscreened_plasma_energy_of_free_electrons_eV": 5.49, "polarisation_of_plasmon_and_onset": "none, as they are those of the mean ε", "lowest_plasmon_eV": 9.73, "interband_onset_eV": null, "reflectance_percent": {"450 nm": 47, "550 nm": 70, "633 nm": 74, "650 nm": 74}, "permittivity_at_633_nm": {"ε1": -12, "ε2": 8.9}, "dip_in_reflectance": {"wavelength_nm": 460, "reflectance_percent": 47}, "interband_ε2": {"0.5 eV": 13, "0.75 eV": 13, "1 eV": 18, "1.25 eV": 22, "1.5 eV": 25, "2 eV": 7.9, "3 eV": 5.6, "5 eV": 5.0}, "plasmonic_quality_−ε1/ε2_at_633_nm": 1.4, "colour_CIELAB": {"L*": 86, "a*": 0, "b*": 18, "C*": 18}, "sunlight_absorbed_by_an_opaque_piece_percent": 32, "daylight_through_a_10_nm_film_percent": 48, "width_of_hyperbolic_range_eV": 0.0, "absorption_of_a_small_sphere_in_water_um2_per_um3": {"400 to 700 nm": 37, "700 to 1350 nm": 5.2}, "mean_interband_ε2_from_800_to_2500_nm": 18}, "structure": {"cell": {"a": 5.064, "c": 24.746}, "sites": [["Ca", "6c", 0, 0, 0.1266], ["Ca", "6c", 0, 0, 0.3766], ["Pd", "6c", 0, 0, 0.2528], ["Ag", "3a", 0, 0, 0], ["Au", "3b", 0, 0, 0.5]], "relaxed_in": "r²SCAN", "starting_structure": "a calculated one from the Alexandria database"}, "ground_state": {"method": "r²SCAN", "program": "dft", "energy_above_hull_meV_per_atom": 31, "magnetic_order": "none"}, "notes_on_the_results": {"notes": ["The mean ε₁ first rises through zero at 4.19 eV, but with an ε₂ of 2.4 that is too damped to count as a plasmon. With such a loss a zero counts only if its width is under a fifth of its energy, and this one's width is 1.44 eV. The lowest zero that is sharp, or has little loss, is the plasmon at 9.73 eV.", "Up to 8 eV, the mean ε₂ of the transitions between bands has local peaks of 27 at 1.4 eV, 6.3 at 2.8 eV, 5.0 at 5.0 eV and 5.3 at 6.2 eV. It is already over 1 at 0.3 eV, the lowest energy that is looked at, so no onset is given. A clear window, in which it stays under 1 just above the plasmon, is looked for only where the plasmon lies under 5 eV.", "Between 0.5 and 5 eV, a small sphere of it in water absorbs with its most prominent peak at 3.63 eV, where its cross-section for each volume is 95 μm² per μm³ and ε is −1.9 + 3.3i. The sphere's plasmon needs ε₁ near −3.5 and a small ε₂."]}, "run_times": {"this_property": ["r²SCAN single point with independent-particle optics (8 atoms, 392 k-points, 141 bands, k·p interpolation between the k-points): 2.3 min on 4 vCPUs (Intel Xeon)."]}}